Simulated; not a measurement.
{"formula": "PbSiTe3", "space_group": "C2/m", "property": "relaxed structure and formation energy", "method": {"name": "r²SCAN+rVV10", "program": "dft", "known_error": "On layered crystals in our tests, it missed measured formation enthalpies by 0.08 eV per atom and volumes by 1.9% on average. Its competing phases and elements may have used any of our builds. Put on one zero, their energies agreed within 0.13 meV per atom in nine of ten, but about one magnetic run in fifty ended in another state."}, "notes": ["A learned potential took the relaxation's first steps, and DFT finished it. No distortion of lower symmetry was looked for, except any that an order of spins or orbitals brings, so the crystal may be unstable against one.", "The values with spin–orbit coupling rest on a further run, with no atom moved. All the others leave it out. In our tests on four compounds of Pb, formation energies lay 0.12 eV per atom below measured enthalpies on average without the coupling, and 0.03 below with it.", "The hull is built from a list of measured and predicted phases of these elements, in the same method. Most of those were relaxed by a learned potential and then loosely by DFT, which in a few left the potential's cell as it was.", "Without spin–orbit coupling, which lowers free atoms of Tl, Pb, Bi and Po, the cohesive energy is too high.", "A label such as Te1 counts that element's sites, in the structure's order.", "The formation energy is relative to fcc Pb, diamond Si and trigonal Te.", "Our list of phases has no other structure of this formula, so none was compared.", "Without spin–orbit coupling, the gap in r²SCAN+rVV10 of a compound of Pb, Bi or Po can be far wider than the real one, as it is in PbTe and Bi₂Te₃.", "With spin–orbit coupling a gap in r²SCAN+rVV10 is usually too narrow, so it needn't be nearer the real one than the gap without."], "structure": {"cell": {"a": 12.188, "b": 9.933, "c": 5.663, "beta": 92.2}, "sites": [["Pb", "4i", 0.1992, 0, 0.8896], ["Si", "4g", 0, 0.3277, 0], ["Te", "4i", 0.3942, 0, 0.248], ["Te", "8j", 0.1302, 0.2069, 0.2659]], "relaxed_in": "r²SCAN+rVV10", "before_relaxation": {"source": "a calculated one from the Alexandria database", "space_group": "C2/m", "cell": {"a": 12.154, "b": 10.037, "c": 6.271, "beta": 93.96}, "sites": [["Pb", "4i", 0.1958, 0, 0.9144], ["Si", "4g", 0, 0.3295, 0], ["Te", "4i", 0.3993, 0, 0.2326], ["Te", "8j", 0.1318, 0.2092, 0.2509]]}}, "values": {"formation_energy_eV_per_atom": -0.189, "energy_above_hull_meV_per_atom": 56, "cohesive_energy_eV_per_atom": 3.28, "band_gap_eV": 1.19, "gap_is_direct": false, "least_direct_gap_eV": 1.42, "density_g_per_cm3": 5.99, "volume_Å3_per_atom": 34.26, "magnetic_order": "none", "formation_energy_with_spin_orbit_eV_per_atom": -0.152, "band_gap_with_spin_orbit_eV": 1.0, "least_direct_gap_with_spin_orbit_eV": 1.19, "dimensions_of_bonding": 2, "is_polar": false, "nearest_neighbours_Å": {"Si–Te": 2.46, "Pb–Te": 3.07}, "neighbours": {"Pb": "5 Te (1 at 3.07, 2 at 3.10 and 2 at 3.70 Å) [2 more Te at 4.14 Å]", "Si": "4 Te (2 at 2.46 and 2 at 2.59 Å) [SiTe₄ tetrahedron, angles 97 to 122°]", "Te1": "2 Si at 2.59 Å (83° apart) and 1 Pb at 3.07 Å", "Te2": "1 Si at 2.46 Å and 2 Pb at 3.10 and 3.70 Å"}, "shortest_distances_of_other_pairs_Å": {"Si–Si": 3.42}, "lowest_mixture_of_other_formulas": [{"formula": "SiTe2", "space_group": "P2_1/c", "share_of_atoms": 0.6, "formation_energy_eV_per_atom": -0.082, "structure_is_by_analogy": true}, {"formula": "PbTe", "space_group": "Fm-3m", "share_of_atoms": 0.4, "formation_energy_eV_per_atom": -0.489, "structure_is_from": "the Materials Project"}], "energy_above_that_mixture_meV_per_atom": 56}, "notes_on_the_results": {"notes": ["Through its 5 Te, Pb shares edges with 2 Pb and 2 Si, and corners with 2 Si. Through its 4 Te, Si shares edges with 2 Pb and 1 Si, and corners with 2 Pb.", "The strongest bonds, judged by their lengths, form layers, and the shortest contact between those is Te–Te at 3.77 Å.", "No moments survive from a start with parallel spins.", "The band gap is indirect, from a point near k = (0.05, 0, −0.44) to a point near k = (0.17, 0, −0.11). The least direct gap lies at a point near k = (0, 0.29, 0). Here k is in the reciprocal axes of the conventional cell."]}, "run_times": {"relaxation_and_ground_state": ["The learned potential PET-MAD, first guess at the structure, which DFT may not use (10 atoms): 14 s on 4 vCPUs (AMD EPYC).", "r²SCAN+rVV10 single point, 2 runs (10 atoms): 10 s (16 k-points) and 24 s (30 k-points, spin-polarised) on 4 vCPUs (Intel Xeon).", "r²SCAN+rVV10 relaxation, 2 runs (10 atoms): 14 s (30 k-points, 9 steps) and 17 s (120 k-points, 4 steps) on 16 vCPUs (Intel Xeon).", "r²SCAN+rVV10 single point with band energies, 3 runs (10 atoms, 30 k-points): from 9 s (bands at 54 k-points) to 11 s (bands at 57 k-points) on 16 vCPUs (Intel Xeon), summing to 31 s.", "r²SCAN+rVV10 single point with band energies (10 atoms, 30 k-points, bands at 24 k-points): 15 s on 4 vCPUs (Intel Xeon).", "r²SCAN+rVV10+SOC single point with band energies, 2 runs (10 atoms, 16 k-points): 14 s (with a search for the band edges over many further k-points) and 20 s (bands at 13 k-points) on 16 vCPUs (Intel Xeon).", "Together these used 30 vCPU-minutes."]}}